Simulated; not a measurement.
{"formula": "Rb2ZrF6", "space_group": "P-3m1", "property": "large polarons", "method": {"name": "r²SCAN, by Fröhlich's model and Feynman's solution of it, from the band masses, the Born charges and the vibrations at Γ", "program": "dft", "known_error": "In our tests on six simple semiconductors and halides, the electrons' coupling lay within 20% of the value that follows from measurements in five (listed by Devreese, arXiv:cond-mat/0004497) and was half of it in CuCl (whose measured phonon we took from memory), and holes, edges of d or f bands and compounds of Pb, Bi or Po weren't tested."}, "notes": ["Masses are in electron masses, at the polar phonons' energy from each band edge, and α is the Fröhlich coupling. The model leaves out short-range forces, which can trap a carrier whatever its α.", "Here k is in the reciprocal vectors of the cell that is given.", "The remaining notes are on the crystal's structure and ground state.", "The gap of a halide in r²SCAN is typically 25 to 35% too narrow, by our tests."], "structure": {"cell": {"a": 6.124, "c": 4.766}, "sites": [["Rb", "2d", "1/3", "2/3", 0.3019], ["Zr", "1a", 0, 0, 0], ["F", "6i", 0.1592, 0.8408, 0.7691]], "relaxed_in": "r²SCAN", "starting_structure": "a measured one from the Crystallography Open Database"}, "values": {"electron_frohlich_coupling": 15.6, "electron_polaron_binding_meV": null, "electron_polaron_mass_m_e": null, "hole_frohlich_coupling": null, "hole_polaron_binding_meV": null, "hole_polaron_mass_m_e": null, "mean_longitudinal_polar_phonon_meV": 34}, "ground_state": {"method": "r²SCAN", "program": "dft", "energy_above_hull_meV_per_atom": 0, "magnetic_order": "none"}, "notes_on_the_results": {"notes": ["ε∞ is 2.16 and ε₀ is 7.85, and 1/ε∞ − 1/ε₀, as a mean over directions, is 0.336. The longitudinal polar modes that screen most lie between 15 and 72 meV. One mean stands for them only roughly.", "Electrons, at Γ: the conductivity mass is 4.6, and α uses ⟨√m⟩² = 4.8. Summed over the polar modes, α is 15.60, and with a mean phonon of 34 meV the length √(ħ/2mω) is 4.8 Å. The polaron is bound by 967 meV, and its mass is 5400. The polaron's binding and mass count as no value, since so strongly coupled a carrier may well trap itself and hop, which a large polaron's model doesn't describe.", "Holes, at a point near k = (0, 0.26, 0.33): the conductivity mass is 7.0, and α uses ⟨√m⟩² = 9.9. Summed over the polar modes, α is 22.32, and with a mean phonon of 34 meV the length √(ħ/2mω) is 3.4 Å. The polaron is bound by 1880 meV, and its mass is 65000. With the band's anisotropy, the coupling is taken to add to the polaron's mass as α = 26.59 would in a round band. By direction and band, the masses run from about 4.3 to 29 or more, so one mass stands for them only roughly. The polaron's binding and mass are unsure, since so strongly coupled a carrier may well trap itself and hop, which a large polaron's model doesn't describe. None of these numbers for the holes counts as a value, since in r²SCAN another valley at Γ, or a flat stretch of the band, lies within 0.05 eV of their edge, and the model leaves that out."]}, "run_times": {"this_property": ["r²SCAN DFPT Γ-point phonons, permittivity and Born charges with their ground state (9 atoms, 80 k-points, further k-points of its own for the field's response): 12 s on 16 vCPUs (AMD EPYC).", "r²SCAN single point with band energies, 4 runs (9 atoms, 80 k-points): from 5 s (bands at 1 k-point) to 9 s (bands at 56 k-points) on 4 vCPUs (AMD EPYC), summing to 27 s.", "r²SCAN single point with band energies (9 atoms, 80 k-points, bands at 204 k-points): 7 s on 16 vCPUs (AMD EPYC).", "Together these used 6.9 vCPU-minutes."]}}